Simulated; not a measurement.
{"material": "amorphous SiO₂/largely crystalline HfO₂ with an oxide layer of 50% Be and 50% Nb", "family": "dipole layers between amorphous silica and largely crystalline hafnia", "design": {"dopant": "Nb", "codopant": "Be", "share": 50}, "added_cations_1e14_per_cm2": {"Be": 3.63, "Nb": 3.63}, "method": "Learned potentials made this structure. NEP89 quenched the two films, and PET-MAD relaxed them, and then, with every mass set to 25 u, melted the middle of the stack at 5000 K, held it at 3200 K for 4.5 ps, cooled it to 1400 K in 9 ps and then to 100 K, and relaxed it. r²SCAN at 500 eV (PAW, Γ point, dipole correction) then relaxed it for up to 12 steps, towards 0.12 eV/Å. Atoms tagged 0 stayed where the potentials put them, and those tagged 2 moved as one body. The undoped stacks' and crystalline oxides' values were calculated beforehand in the DFT code, with the same PAW files. A threshold shift is the vacuum step of a blank, which is the same stack with a layer of HfO₂, less this stack's.", "check_against_measurements": "This method missed its check: for six elements, differences between mean shifts were 0.32 V off, where 0.25 was allowed and predicting no change gives 0.44. That supports a large change's direction, and not its size. The other quantities are unchecked. No measured shift was compared for Be. No measured shift was compared for Nb.", "limits": "There is no silicon channel, gate metal or fixed charge, and the layer was put at the interface by hand. The potentials have no explicit long-range electrostatics. PET-MAD's energies favour large dipoles more than r²SCAN's do, so it probably exaggerates differences between layers. The slab's free faces can set its gap. The melt's height is fixed by an assumed volume for each oxide, which the added thickness mostly repeats.", "note": "This is one small glass. Its step scatters from glass to glass by 0.6 to 1.2 V, depending on the layer, so only the mean of many is a prediction. A state's shares are as the DFT code divides it among the atoms, and another division would give other shares.", "zero_of_the_shifts": "The blank only adds HfO₂ to HfO₂, which should shift nothing, yet its vacuum step lies 0.26 ± 0.05 V from that of the stack with no layer, for an unknown cause. So the zero of these shifts is unsure by about that much, and those from the blank were mostly more negative than the measured ones. This layer's mean shift is negative from the blank and positive from the stack with no layer, so the calculation doesn't show which way it moves a threshold.", "threshold_shift_of_all_cells_V": {"mean": -0.103, "standard_error": 0.074, "cells": 126, "mean_from_the_stack_with_no_layer": 0.166}, "r2SCAN": {"vacuum_step_hafnia_less_silica_eV": -0.24, "slab_gap_eV": 3.32, "highest_filled_state_shares": {"O": 0.95, "Si": 0.0, "Hf": 0.05, "Be": 0.0, "Nb": 0.0}, "lowest_empty_state_shares": {"O": 0.32, "Si": 0.01, "Hf": 0.01, "Be": 0.01, "Nb": 0.65}, "threshold_shift_V": -1.055, "largest_force_left_eV_per_angstrom": 0.085, "dopants": {"Be": {"effective_coordination_number": 3.09, "oxygen_bond_angstrom": 1.583, "share_of_its_oxygens_on_Si": 0.5, "share_of_its_oxygens_on_Hf": 0.33}, "Nb": {"effective_coordination_number": 4.19, "oxygen_bond_angstrom": 1.886, "share_of_its_oxygens_on_Si": 0.2, "share_of_its_oxygens_on_Hf": 0.47}}, "Si_O_Si_bridges": 43, "oxygens_on_one_Si": 9, "O_O_bonds": 0}, "structure_from_the_learned_potentials": {"cell_angstrom": [10.5, 10.5, 29.0], "elements": "O O Si O O O O Si O O O Si O O O Si O Si Si O O O O O O O Si O Si Si O O O Si O O Si O Si O Si O O O O Si O O Si O Si O O O O Si O O Si O O Si Si O O Si Si O Si Si O O O O Hf O O O O O O O O O Hf Hf O Hf Hf O O Hf O Hf O O O Hf O Hf Hf O O O O O O Hf Hf O O O Hf Hf O O Hf O Hf O O Hf O O O Hf O O O O Hf Hf O Hf O O O Hf O O O O Hf Hf O O O Be Nb O O O O O Be Nb O O Nb Be O O Nb O O Be", "tags": "1000100110000110010010110010011010101111100110011111001110000100111100112212111222122212111221121121212122212211121212112222122111122211211121211111111111111111111111", "positions_angstrom": [[6.49, 9.221, 10.023], [10.329, 9.98, 5.621], [3.38, 1.358, 6.324], [6.757, 5.049, 8.518], [0.402, 9.496, 10.395], [6.169, 8.656, 5.82], [4.841, 9.188, 8.003], [4.488, 8.012, 12.137], [0.067, 6.528, 11.051], [3.032, 5.545, 5.395], [8.821, 7.913, 5.697], [7.364, 7.682, 6.364], [7.902, 3.769, 6.549], [8.221, 7.172, 10.078], [6.598, 0.959, 15.477], [0.332, 0.782, 6.439], [10.494, 8.426, 7.729], [4.918, 1.992, 8.812], [10.331, 9.633, 8.818], [9.469, 2.91, 8.545], [8.218, 1.374, 10.426], [4.723, 3.605, 9.145], [5.526, 5.365, 10.97], [4.873, 0.739, 9.836], [10.488, 4.592, 6.841], [1.016, 7.548, 5.43], [8.001, 2.435, 9.28], [3.54, 8.05, 6.058], [9.413, 3.357, 6.984], [2.501, 5.84, 13.212], [9.623, 0.517, 12.242], [0.295, 0.471, 8.042], [0.555, 9.311, 13.329], [10.304, 8.426, 6.099], [5.976, 7.46, 12.273], [1.853, 0.997, 6.003], [10.248, 9.557, 11.941], [3.452, 4.718, 13.942], [10.348, 9.679, 14.803], [4.742, 7.407, 17.886], [8.231, 1.295, 12.063], [9.912, 2.078, 6.117], [6.963, 6.157, 6.06], [6.617, 2.093, 8.439], [1.15, 4.766, 9.39], [3.625, 4.202, 6.162], [1.872, 6.428, 7.561], [3.343, 6.868, 12.272], [7.726, 8.511, 9.347], [4.114, 8.86, 10.756], [5.942, 4.508, 9.772], [9.085, 8.407, 12.095], [3.558, 1.579, 7.931], [3.666, 2.724, 5.472], [7.447, 3.711, 10.348], [4.993, 9.612, 9.616], [5.109, 2.43, 14.116], [4.324, 0.111, 5.857], [2.386, 6.914, 6.077], [5.187, 4.408, 6.529], [7.48, 7.823, 7.963], [9.064, 6.97, 11.403], [4.714, 9.126, 6.402], [2.556, 3.998, 7.385], [1.222, 7.271, 17.894], [8.503, 4.096, 11.687], [0.693, 5.039, 10.902], [0.746, 0.564, 15.13], [6.7, 4.818, 6.906], [1.29, 4.928, 7.797], [8.28, 5.667, 12.091], [8.754, 9.718, 9.1], [6.434, 5.722, 23.54], [1.184, 8.476, 21.78], [2.988, 3.415, 18.281], [1.175, 5.748, 21.588], [10.0, 7.143, 19.669], [6.411, 1.909, 19.628], [1.25, 9.813, 18.01], [4.688, 8.477, 21.768], [4.686, 0.502, 21.583], [6.434, 0.471, 23.536], [8.317, 2.855, 12.665], [2.931, 5.723, 23.534], [9.936, 9.595, 22.077], [8.182, 1.758, 23.173], [2.91, 4.599, 19.968], [8.182, 7.007, 23.17], [1.15, 0.651, 19.484], [2.91, 9.855, 19.962], [8.816, 10.017, 15.018], [4.684, 1.76, 23.166], [4.682, 3.226, 21.777], [4.698, 0.731, 19.49], [8.208, 4.732, 17.964], [9.933, 8.16, 23.605], [5.978, 3.737, 16.146], [8.161, 0.778, 19.347], [6.431, 8.163, 23.592], [4.723, 6.055, 19.48], [4.683, 7.012, 23.161], [6.46, 4.638, 19.897], [6.431, 2.912, 23.601], [4.643, 9.865, 18.064], [1.179, 3.223, 21.777], [9.931, 5.718, 23.54], [8.19, 8.472, 21.779], [10.074, 8.488, 18.089], [9.929, 4.342, 22.07], [9.93, 2.91, 23.598], [8.165, 2.248, 17.87], [2.962, 2.841, 16.046], [8.217, 6.097, 19.463], [2.93, 4.344, 22.07], [9.866, 9.834, 19.776], [2.937, 8.162, 23.591], [2.95, 8.541, 18.254], [9.937, 0.47, 23.549], [9.832, 3.42, 18.196], [2.953, 7.118, 19.718], [2.931, 2.912, 23.597], [2.936, 9.595, 22.066], [8.189, 0.496, 21.592], [4.685, 5.747, 21.584], [9.926, 4.618, 19.898], [1.182, 1.759, 23.169], [2.938, 0.471, 23.534], [2.916, 8.242, 16.105], [6.462, 7.162, 19.711], [6.497, 9.873, 19.888], [6.505, 3.463, 18.191], [6.434, 4.344, 22.071], [8.18, 3.219, 21.777], [1.18, 7.009, 23.169], [5.019, 6.55, 15.166], [9.951, 1.893, 19.605], [8.181, 5.747, 21.588], [1.205, 5.947, 19.467], [10.274, 3.302, 15.979], [1.108, 1.939, 17.75], [1.179, 0.5, 21.588], [0.245, 8.469, 15.827], [6.44, 9.595, 22.066], [6.449, 8.616, 18.209], [6.935, 0.734, 12.747], [4.759, 2.066, 17.778], [1.239, 4.477, 18.023], [7.589, 10.202, 15.971], [1.164, 2.177, 15.909], [1.66, 6.605, 14.327], [1.711, 4.879, 12.119], [4.334, 8.91, 13.526], [8.237, 7.542, 17.925], [9.974, 3.974, 11.085], [6.241, 5.985, 12.183], [5.191, 4.664, 14.69], [2.916, 1.87, 19.573], [4.606, 4.606, 18.092], [4.825, 1.617, 15.84], [1.555, 7.618, 15.463], [6.364, 4.932, 13.381], [6.299, 8.937, 16.056], [4.644, 8.416, 15.308], [4.003, 0.075, 15.531], [7.99, 10.093, 17.665], [6.366, 1.422, 13.945]]}, "structure_after_r2SCAN": {"cell_angstrom": [10.5, 10.5, 29.0], "elements": "O O Si O O O O Si O O O Si O O O Si O Si Si O O O O O O O Si O Si Si O O O Si O O Si O Si O Si O O O O Si O O Si O Si O O O O Si O O Si O O Si Si O O Si Si O Si Si O O O O Hf O O O O O O O O O Hf Hf O Hf Hf O O Hf O Hf O O O Hf O Hf Hf O O O O O O Hf Hf O O O Hf Hf O O Hf O Hf O O Hf O O O Hf O O O O Hf Hf O Hf O O O Hf O O O O Hf Hf O O O Be Nb O O O O O Be Nb O O Nb Be O O Nb O O Be", "tags": "1000100110000110010010110010011010101111100110011111001110000100111100112212111222122212111221121121212122212211121212112222122111122211211121211111111111111111111111", "positions_angstrom": [[6.493, 9.234, 10.013], [10.329, 9.98, 5.621], [3.38, 1.358, 6.324], [6.757, 5.049, 8.518], [0.434, 9.48, 10.365], [6.169, 8.656, 5.82], [4.841, 9.188, 8.003], [4.491, 7.984, 12.106], [0.075, 6.531, 11.044], [3.032, 5.545, 5.395], [8.821, 7.913, 5.697], [7.364, 7.682, 6.364], [7.902, 3.769, 6.549], [8.223, 7.175, 10.086], [6.718, 0.886, 15.394], [0.332, 0.782, 6.439], [10.494, 8.426, 7.729], [4.914, 1.991, 8.827], [10.331, 9.633, 8.818], [9.469, 2.91, 8.545], [8.297, 1.386, 10.42], [4.723, 3.605, 9.145], [5.496, 5.412, 10.91], [4.855, 0.73, 9.837], [10.488, 4.592, 6.841], [1.016, 7.548, 5.43], [8.012, 2.446, 9.298], [3.54, 8.05, 6.058], [9.413, 3.357, 6.984], [2.562, 5.764, 13.179], [9.734, 0.531, 12.22], [0.295, 0.471, 8.042], [0.656, 9.247, 13.259], [10.304, 8.426, 6.099], [5.99, 7.452, 12.239], [1.853, 0.997, 6.003], [10.305, 9.548, 11.917], [3.538, 4.622, 13.831], [10.477, 9.615, 14.748], [4.892, 7.332, 17.783], [8.321, 1.28, 12.053], [9.912, 2.078, 6.117], [6.963, 6.157, 6.06], [6.621, 2.087, 8.471], [1.124, 4.759, 9.378], [3.625, 4.202, 6.162], [1.872, 6.428, 7.561], [3.361, 6.828, 12.24], [7.727, 8.51, 9.35], [4.11, 8.822, 10.721], [5.948, 4.5, 9.771], [9.107, 8.434, 12.07], [3.558, 1.579, 7.931], [3.666, 2.724, 5.472], [7.433, 3.709, 10.378], [4.992, 9.606, 9.614], [5.211, 2.347, 14.026], [4.324, 0.111, 5.857], [2.386, 6.914, 6.077], [5.187, 4.408, 6.529], [7.48, 7.823, 7.963], [9.076, 6.981, 11.408], [4.714, 9.126, 6.402], [2.556, 3.998, 7.385], [1.379, 7.174, 17.777], [8.497, 4.105, 11.73], [0.68, 5.033, 10.896], [0.884, 0.481, 15.077], [6.7, 4.818, 6.906], [1.29, 4.928, 7.797], [8.317, 5.683, 12.106], [8.757, 9.714, 9.1], [6.598, 5.651, 23.429], [1.348, 8.405, 21.669], [3.156, 3.339, 18.174], [1.339, 5.677, 21.478], [10.167, 7.068, 19.572], [6.571, 1.843, 19.515], [1.408, 9.725, 17.927], [4.851, 8.407, 21.657], [4.85, 0.432, 21.472], [6.598, 0.401, 23.425], [8.364, 2.832, 12.681], [3.095, 5.652, 23.423], [10.1, 9.525, 21.966], [8.346, 1.688, 23.062], [3.086, 4.523, 19.851], [8.346, 6.937, 23.059], [1.315, 0.582, 19.378], [3.079, 9.785, 19.853], [8.941, 9.949, 14.923], [4.848, 1.69, 23.056], [4.846, 3.156, 21.667], [4.862, 0.652, 19.387], [8.368, 4.657, 17.851], [10.097, 8.09, 23.494], [6.125, 3.667, 16.019], [8.322, 0.707, 19.24], [6.595, 8.092, 23.481], [4.883, 5.974, 19.373], [4.847, 6.942, 23.051], [6.619, 4.567, 19.776], [6.595, 2.842, 23.49], [4.8, 9.788, 17.963], [1.343, 3.153, 21.666], [10.094, 5.648, 23.429], [8.353, 8.402, 21.669], [10.225, 8.407, 18.013], [10.093, 4.272, 21.959], [10.094, 2.84, 23.487], [8.327, 2.169, 17.76], [3.135, 2.794, 15.942], [8.376, 6.02, 19.356], [3.094, 4.273, 21.959], [10.012, 9.766, 19.667], [3.101, 8.092, 23.48], [3.102, 8.461, 18.185], [10.101, 0.4, 23.438], [9.987, 3.346, 18.078], [3.106, 7.038, 19.624], [3.095, 2.841, 23.486], [3.1, 9.524, 21.955], [8.353, 0.426, 21.481], [4.848, 5.677, 21.474], [10.088, 4.544, 19.779], [1.346, 1.688, 23.058], [3.102, 0.4, 23.423], [3.032, 8.152, 16.039], [6.62, 7.089, 19.604], [6.66, 9.804, 19.777], [6.672, 3.387, 18.078], [6.597, 4.273, 21.961], [8.344, 3.149, 21.666], [1.344, 6.939, 23.058], [5.096, 6.495, 15.026], [10.127, 1.821, 19.479], [8.345, 5.676, 21.477], [1.365, 5.856, 19.358], [10.422, 3.241, 15.878], [1.287, 1.839, 17.613], [1.343, 0.43, 21.477], [0.362, 8.4, 15.763], [6.604, 9.525, 21.956], [6.607, 8.536, 18.109], [7.024, 0.665, 12.683], [4.919, 1.992, 17.681], [1.406, 4.381, 17.917], [7.714, 10.127, 15.873], [1.318, 2.128, 15.792], [1.736, 6.482, 14.335], [1.726, 4.849, 12.08], [4.343, 8.888, 13.477], [8.396, 7.463, 17.827], [9.956, 3.98, 11.089], [6.199, 5.975, 12.147], [5.271, 4.61, 14.618], [3.074, 1.794, 19.458], [4.765, 4.539, 17.964], [4.93, 1.552, 15.752], [1.657, 7.51, 15.464], [6.389, 4.84, 13.246], [6.427, 8.85, 15.944], [4.738, 8.375, 15.238], [4.123, -0.009, 15.496], [8.124, 10.02, 17.55], [6.472, 1.357, 13.89]]}, "run_times": ["melt and quench of 2 cells with the learned potential PET-MAD, 64 runs (166 atoms): 3,505 to 8,430 s each on 4 vCPUs (AMD EPYC).", "r²SCAN relaxation, 128 runs (166 atoms): 115 to 928 s each on 16 vCPUs (AMD EPYC, Intel Xeon).", "HSE06 single point, 4 runs (166 atoms): 408 to 660 s each on 16 vCPUs (AMD EPYC, Intel Xeon)."]}